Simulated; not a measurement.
{"formula": "BaMg4Ag2Zn", "space_group": "R-3m", "property": "magnetic moments under pressure", "method": {"name": "r²SCAN, from cells of slightly less and more volume with the shape and atoms relaxed, at 0 K", "program": "dft", "known_error": "In our tests of r²SCAN on three strongly magnetic metals, the net moment's fall with pressure was within 12% of the measured one in two of them, but three times too small in YFe₂, and in 29 crystals whose d ln m/d ln V was 1 or more, another meta-GGA found no magnetic order in half, and typically differed by a factor of two in the rest."}, "caution": "The crystal's structure or ground state is in some doubt; see the notes after the results.", "structure": {"cell": {"a": 4.652, "c": 31.376}, "sites": [["Ba", "3a", 0, 0, 0], ["Mg", "6c", 0, 0, 0.1372], ["Mg", "6c", 0, 0, 0.4141], ["Ag", "6c", 0, 0, 0.2336], ["Zn", "3b", 0, 0, 0.5]], "relaxed_in": "r²SCAN", "starting_structure": "a calculated one from the Alexandria database"}, "values": {"log_moment_slope_with_log_volume": -0.11, "hydrostatic_bulk_modulus_GPa": 36.3}, "ground_state": {"method": "r²SCAN", "program": "dft", "energy_above_hull_meV_per_atom": 91, "magnetic_order": "antiferromagnetic"}, "notes_on_the_results": {"notes": ["With 2% less and more volume (steps of 0.02 in ln V), and the shape and atoms relaxed, in the same magnetic order, the pressure changes by +0.76 and −0.70 GPa, which is a bulk modulus of 36.3 GPa. Each 1% of volume changes a by 0.26% and c by 0.48%.", "The integral of the spin density's size, which is 0.11 μB per atom, changes by +0.20% when squeezed and by −0.26% when stretched, so d ln m/d ln V is −0.11.", "The remaining notes are on the crystal's structure and ground state.", "Only some starts reach its moments, and DFT often gives such a metal moments that the real one lacks, so this one's may not be real."]}, "run_times": {"this_property": ["r²SCAN relaxation in a fixed cell, 5 runs (16 atoms, 242 k-points, spin-polarised): from 20 s (1 step) to 55 s (4 steps) on 16 vCPUs (Intel Xeon), summing to 3.0 min."]}}